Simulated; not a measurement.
{"material": "amorphous SiO₂/largely crystalline HfO₂ with an oxide layer of 50% Ce and 50% W", "family": "dipole layers between amorphous silica and largely crystalline hafnia", "design": {"dopant": "Ce", "codopant": "W", "share": 50}, "added_cations_1e14_per_cm2": {"Ce": 3.63, "W": 3.63}, "method": "Learned potentials made this structure. NEP89 quenched the two films, and PET-MAD relaxed them, and then, with every mass set to 25 u, melted the middle of the stack at 5000 K, held it at 3200 K for 4.5 ps, cooled it to 1400 K in 9 ps and then to 100 K, and relaxed it. r²SCAN at 500 eV (PAW, Γ point, dipole correction) then relaxed it for up to 12 steps, towards 0.12 eV/Å. Atoms tagged 0 stayed where the potentials put them, and those tagged 2 moved as one body. The undoped stacks' and crystalline oxides' values were calculated beforehand in the DFT code, with the same PAW files. A threshold shift is the vacuum step of a blank, which is the same stack with a layer of HfO₂, less this stack's.", "check_against_measurements": "This method missed its check: for six elements, differences between mean shifts were 0.32 V off, where 0.25 was allowed and predicting no change gives 0.44. That supports a large change's direction, and not its size. The other quantities are unchecked. No measured shift was compared for Ce. No measured shift was compared for W.", "limits": "There is no silicon channel, gate metal or fixed charge, and the layer was put at the interface by hand. The potentials have no explicit long-range electrostatics. PET-MAD's energies favour large dipoles more than r²SCAN's do, so it probably exaggerates differences between layers. The slab's free faces can set its gap. The melt's height is fixed by an assumed volume for each oxide, which the added thickness mostly repeats.", "note": "This is one small glass. Its step scatters from glass to glass by 0.6 to 1.2 V, depending on the layer, so only the mean of many is a prediction. A state's shares are as the DFT code divides it among the atoms, and another division would give other shares.", "zero_of_the_shifts": "The blank only adds HfO₂ to HfO₂, which should shift nothing, yet its vacuum step lies 0.26 ± 0.05 V from that of the stack with no layer, for an unknown cause. So the zero of these shifts is unsure by about that much, and those from the blank were mostly more negative than the measured ones.", "threshold_shift_of_all_cells_V": {"mean": -0.465, "standard_error": 0.059, "cells": 124, "mean_from_the_stack_with_no_layer": -0.196}, "r2SCAN": {"vacuum_step_hafnia_less_silica_eV": -1.045, "slab_gap_eV": 0.967, "highest_filled_state_shares": {"O": 0.93, "Si": 0.0, "Hf": 0.06, "Ce": 0.01, "W": 0.0}, "lowest_empty_state_shares": {"O": 0.04, "Si": 0.0, "Hf": 0.0, "Ce": 0.95, "W": 0.0}, "threshold_shift_V": -0.899, "largest_force_left_eV_per_angstrom": 0.642, "dopants": {"Ce": {"effective_coordination_number": 4.37, "oxygen_bond_angstrom": 2.21, "share_of_its_oxygens_on_Si": 0.35, "share_of_its_oxygens_on_Hf": 0.4}, "W": {"effective_coordination_number": 4.79, "oxygen_bond_angstrom": 1.854, "share_of_its_oxygens_on_Si": 0.12, "share_of_its_oxygens_on_Hf": 0.47}}, "Si_O_Si_bridges": 45, "oxygens_on_one_Si": 7, "O_O_bonds": 0}, "structure_from_the_learned_potentials": {"cell_angstrom": [10.5, 10.5, 30.0], "elements": "O O O O O Si Si O Si Si Si Si O O O O O O Si O O O Si O Si Si O Si Si O O O O O O Si O O O O Si O O O O Si Si Si O O O Si Si Si O O O O O O O Si O O O Si O O Si Si O O Hf Hf O Hf Hf O Hf O O O O O Hf O O O O Hf O O Hf Hf Hf Hf Hf O Hf O O Hf Hf O O O O O O O O Hf O O Hf O Hf O O O O O Hf O O Hf O O O O O Hf O O O O Hf O Hf O O O Hf O O O O Ce W O W O O O W O O Ce W O O O O Ce O O O O Ce O O O", "tags": "1110001010101101001111000100110001011100111010110101001111011100011100002121211222111211111221211111222121112222222222212111111221222111211212221111111111111111111111111111", "positions_angstrom": [[7.32, 0.75, 9.677], [1.238, 7.906, 9.566], [8.616, 8.667, 12.266], [3.056, 2.138, 5.192], [9.836, 2.84, 7.484], [6.588, 8.017, 8.441], [8.993, 7.185, 11.851], [6.633, 6.939, 7.237], [2.768, 8.244, 9.22], [5.746, 5.693, 6.749], [5.681, 3.754, 12.398], [9.728, 3.36, 5.93], [9.435, 10.01, 10.412], [1.87, 9.285, 16.633], [7.892, 8.933, 8.286], [2.306, 0.292, 11.072], [4.562, 0.267, 6.359], [6.863, 2.815, 7.424], [6.186, 6.592, 11.421], [1.981, 2.831, 11.438], [6.489, 2.38, 11.795], [6.347, 7.301, 9.928], [1.737, 2.535, 6.025], [1.404, 1.349, 7.101], [3.181, 6.99, 6.604], [0.447, 6.509, 9.758], [0.522, 5.616, 8.433], [4.098, 9.515, 7.225], [9.501, 10.11, 12.09], [4.04, 9.755, 12.849], [2.936, 9.624, 8.377], [5.341, 8.984, 8.115], [10.031, 4.957, 6.055], [10.429, 1.219, 11.985], [1.696, 6.51, 6.203], [1.202, 1.474, 11.01], [3.596, 8.553, 10.57], [1.725, 4.73, 13.214], [3.284, 7.019, 8.239], [5.412, 4.876, 8.11], [3.705, 10.017, 11.296], [0.643, 1.733, 9.534], [5.628, 5.04, 11.404], [1.871, 3.975, 6.794], [4.145, 3.446, 12.78], [6.883, 3.196, 5.83], [0.456, 5.184, 12.29], [2.554, 3.388, 12.826], [3.531, 8.483, 6.103], [9.799, 4.056, 12.223], [0.426, 2.668, 5.069], [4.251, 8.23, 13.452], [5.512, 3.273, 8.224], [0.095, 1.511, 8.057], [9.478, 6.925, 10.299], [7.658, 6.315, 12.04], [1.125, 5.55, 10.866], [10.234, 6.583, 12.791], [6.562, 4.777, 5.7], [4.953, 0.375, 10.726], [4.549, 8.469, 15.04], [8.508, 10.23, 9.116], [9.449, 0.382, 7.959], [4.343, 6.039, 6.024], [8.344, 2.953, 5.222], [6.1, 1.45, 10.47], [5.444, 2.694, 9.682], [5.323, 7.473, 12.476], [0.892, 5.282, 6.895], [4.426, 1.811, 5.982], [4.299, 2.592, 7.406], [5.72, 2.302, 5.134], [7.416, 1.677, 24.501], [0.601, 2.742, 20.776], [2.163, 0.533, 24.92], [0.464, 8.156, 20.796], [3.916, 1.683, 24.5], [2.211, 9.365, 21.355], [0.326, 10.472, 17.548], [2.16, 5.787, 24.928], [0.413, 2.936, 22.921], [9.163, 8.226, 24.869], [5.567, 6.8, 20.978], [9.113, 8.907, 21.184], [3.997, 2.754, 20.819], [5.668, 0.533, 24.923], [2.304, 6.936, 20.952], [4.855, 3.204, 15.933], [2.476, 1.651, 16.688], [7.125, 2.424, 20.632], [0.548, 1.208, 19.392], [0.411, 5.462, 23.113], [3.911, 6.937, 24.498], [2.249, 0.205, 19.883], [9.164, 9.594, 23.391], [4.509, 1.882, 17.483], [7.24, 8.057, 20.737], [6.583, 3.828, 13.741], [9.323, 5.029, 19.336], [5.96, 5.223, 17.396], [9.161, 5.785, 24.931], [0.413, 1.68, 24.501], [5.665, 9.598, 23.395], [1.373, 6.4, 18.109], [5.663, 5.789, 24.927], [5.763, 4.119, 21.025], [6.787, 8.693, 18.908], [3.444, 1.652, 19.148], [7.416, 0.212, 23.103], [5.663, 2.975, 24.875], [9.164, 2.971, 24.883], [2.162, 9.6, 23.391], [2.16, 8.228, 24.864], [0.412, 8.188, 22.911], [7.414, 6.934, 24.5], [0.412, 0.215, 23.105], [9.163, 4.344, 23.408], [7.423, 2.934, 22.922], [5.66, 8.229, 24.87], [2.2, 4.117, 21.308], [3.914, 8.189, 22.912], [8.371, 0.53, 12.93], [2.268, 5.442, 19.669], [8.059, 0.852, 19.936], [3.65, 9.379, 19.145], [4.016, 8.113, 20.721], [7.891, 4.453, 15.746], [7.418, 8.184, 22.913], [3.912, 5.461, 23.115], [2.744, 7.607, 13.307], [3.917, 0.215, 23.107], [5.663, 4.349, 23.405], [2.165, 2.974, 24.875], [5.683, 9.274, 21.302], [9.156, 3.69, 21.009], [0.531, 0.476, 15.331], [0.412, 6.936, 24.497], [0.735, 4.058, 19.315], [5.592, 5.491, 19.44], [9.162, 0.528, 24.921], [7.622, 6.103, 19.67], [7.415, 5.461, 23.114], [2.16, 4.347, 23.404], [3.915, 2.937, 22.918], [4.029, 6.795, 18.955], [10.338, 6.411, 20.27], [8.27, 3.365, 18.495], [7.228, 0.09, 18.169], [5.993, 4.597, 15.685], [5.103, 0.087, 17.073], [1.066, 5.795, 16.442], [9.078, 9.871, 17.284], [9.843, 4.941, 17.306], [6.024, 2.204, 18.735], [8.874, 3.19, 16.773], [1.577, 4.086, 16.07], [2.253, 1.6, 21.333], [3.835, 8.512, 17.06], [1.179, 2.137, 15.539], [5.23, 5.857, 14.827], [9.985, 3.036, 14.967], [10.433, 6.796, 15.477], [2.143, 2.307, 13.986], [8.67, 2.537, 13.172], [3.883, 4.251, 19.296], [10.409, 2.113, 17.155], [2.5, 6.714, 15.843], [0.831, 9.253, 19.133], [1.166, 8.393, 14.401], [5.52, 1.566, 21.267], [0.333, 9.478, 12.883], [7.775, 1.872, 16.342]]}, "structure_after_r2SCAN": {"cell_angstrom": [10.5, 10.5, 30.0], "elements": "O O O O O Si Si O Si Si Si Si O O O O O O Si O O O Si O Si Si O Si Si O O O O O O Si O O O O Si O O O O Si Si Si O O O Si Si Si O O O O O O O Si O O O Si O O Si Si O O Hf Hf O Hf Hf O Hf O O O O O Hf O O O O Hf O O Hf Hf Hf Hf Hf O Hf O O Hf Hf O O O O O O O O Hf O O Hf O Hf O O O O O Hf O O Hf O O O O O Hf O O O O Hf O Hf O O O Hf O O O O Ce W O W O O O W O O Ce W O O O O Ce O O O O Ce O O O", "tags": "1110001010101101001111000100110001011100111010110101001111011100011100002121211222111211111221211111222121112222222222212111111221222111211212221111111111111111111111111111", "positions_angstrom": [[7.398, 0.732, 9.692], [1.294, 7.859, 9.649], [8.707, 8.515, 12.309], [3.056, 2.138, 5.192], [9.836, 2.84, 7.484], [6.588, 8.017, 8.441], [9.077, 7.036, 11.893], [6.633, 6.939, 7.237], [2.792, 8.236, 9.219], [5.746, 5.693, 6.749], [5.812, 3.694, 12.356], [9.728, 3.36, 5.93], [9.467, 9.885, 10.42], [2.458, 8.618, 16.67], [7.892, 8.933, 8.286], [2.387, 0.176, 11.003], [4.562, 0.267, 6.359], [6.863, 2.815, 7.424], [6.289, 6.454, 11.33], [2.096, 2.703, 11.409], [6.583, 2.301, 11.812], [6.43, 7.246, 9.896], [1.737, 2.535, 6.025], [1.404, 1.349, 7.101], [3.181, 6.99, 6.604], [0.534, 6.439, 9.8], [0.522, 5.616, 8.433], [4.098, 9.515, 7.225], [9.622, 9.946, 12.107], [4.131, 9.606, 12.797], [2.936, 9.624, 8.377], [5.341, 8.984, 8.115], [10.031, 4.957, 6.055], [10.571, 1.016, 12.0], [1.696, 6.51, 6.203], [1.285, 1.36, 10.984], [3.708, 8.491, 10.518], [1.806, 4.494, 13.248], [3.284, 7.019, 8.239], [5.412, 4.876, 8.11], [3.798, 9.943, 11.259], [0.648, 1.684, 9.547], [5.772, 4.899, 11.267], [1.871, 3.975, 6.794], [4.274, 3.426, 12.761], [6.883, 3.196, 5.83], [0.57, 5.001, 12.295], [2.694, 3.187, 12.818], [3.531, 8.483, 6.103], [9.928, 3.87, 12.226], [0.426, 2.668, 5.069], [4.31, 8.056, 13.3], [5.512, 3.273, 8.224], [0.095, 1.511, 8.057], [9.564, 6.805, 10.353], [7.725, 6.194, 12.037], [1.23, 5.456, 10.891], [10.304, 6.381, 12.843], [6.562, 4.777, 5.7], [5.037, 0.329, 10.732], [4.815, 8.134, 14.825], [8.552, 10.19, 9.129], [9.449, 0.382, 7.959], [4.343, 6.039, 6.024], [8.344, 2.953, 5.222], [6.172, 1.418, 10.468], [5.491, 2.642, 9.671], [5.345, 7.255, 12.355], [0.892, 5.282, 6.895], [4.426, 1.811, 5.982], [4.299, 2.592, 7.406], [5.72, 2.302, 5.134], [8.191, 0.459, 24.395], [1.405, 1.682, 20.684], [2.938, -0.685, 24.815], [1.167, 7.049, 20.705], [4.691, 0.466, 24.395], [2.984, 8.189, 21.223], [0.907, 9.648, 17.548], [2.935, 4.569, 24.823], [1.188, 1.719, 22.816], [9.938, 7.008, 24.764], [6.306, 5.638, 20.942], [9.854, 7.857, 21.139], [4.799, 1.5, 20.711], [6.443, -0.685, 24.818], [2.988, 5.755, 20.792], [5.435, 2.601, 15.95], [3.184, 1.148, 16.524], [7.933, 1.283, 20.56], [1.341, 0.254, 19.259], [1.186, 4.244, 23.008], [4.686, 5.719, 24.392], [2.954, -0.974, 19.748], [9.939, 8.376, 23.286], [5.205, 1.06, 17.456], [8.018, 6.912, 20.65], [6.715, 3.891, 13.691], [10.033, 3.97, 19.316], [6.95, 4.226, 17.468], [9.936, 4.567, 24.825], [1.188, 0.462, 24.396], [6.44, 8.38, 23.29], [1.983, 5.466, 18.117], [6.438, 4.571, 24.822], [6.497, 2.92, 20.987], [7.642, 7.621, 18.808], [4.199, 0.416, 19.013], [8.191, -1.006, 22.997], [6.438, 1.757, 24.77], [9.939, 1.754, 24.778], [2.938, 8.382, 23.286], [2.935, 7.01, 24.758], [1.187, 6.97, 22.806], [8.189, 5.716, 24.395], [1.187, -1.003, 23.0], [9.938, 3.126, 23.303], [8.198, 1.716, 22.816], [6.434, 7.011, 24.764], [3.032, 2.958, 21.151], [4.689, 6.971, 22.806], [8.5, 0.38, 12.947], [3.086, 4.281, 19.5], [8.862, -0.203, 19.684], [4.328, 8.155, 18.974], [4.745, 6.915, 20.617], [8.356, 3.44, 15.453], [8.193, 6.966, 22.808], [4.687, 4.243, 23.009], [2.806, 7.433, 13.261], [4.692, -1.003, 23.002], [6.438, 3.131, 23.3], [2.94, 1.756, 24.77], [6.419, 8.09, 21.17], [9.934, 2.531, 20.935], [1.259, -0.205, 15.241], [1.186, 5.718, 24.392], [1.443, 3.056, 19.213], [6.363, 4.312, 19.458], [9.937, -0.69, 24.816], [8.327, 5.002, 19.691], [8.19, 4.243, 23.009], [2.935, 3.129, 23.299], [4.69, 1.719, 22.813], [4.774, 5.528, 18.938], [10.862, 5.362, 20.36], [8.887, 2.403, 18.469], [7.833, -0.979, 18.017], [6.482, 4.033, 15.744], [5.728, -0.767, 16.983], [1.483, 5.148, 16.422], [9.738, 9.005, 16.971], [10.295, 4.107, 17.246], [6.728, 1.204, 18.709], [9.393, 2.331, 16.701], [2.002, 3.466, 15.972], [3.017, 0.418, 21.202], [4.388, 7.63, 16.801], [1.763, 1.496, 15.503], [5.563, 5.526, 15.608], [10.436, 2.243, 14.912], [10.751, 6.212, 15.626], [2.478, 1.941, 13.857], [8.859, 2.361, 13.285], [4.676, 2.973, 19.088], [10.997, 1.336, 17.075], [2.82, 6.114, 15.712], [1.383, 8.278, 19.076], [1.172, 7.976, 14.418], [6.338, 0.347, 21.145], [0.406, 9.214, 12.922], [8.315, 0.976, 16.371]]}, "run_times": ["melt and quench of 2 cells with the learned potential PET-MAD, 64 runs (172 atoms): 3,196 to 5,453 s each on 4 vCPUs (AMD EPYC).", "r²SCAN relaxation, 128 runs (172 atoms): 432 to 8,788 s each on 16 vCPUs (AMD EPYC, Intel Xeon).", "HSE06 single point, 4 runs (172 atoms): 599 to 1,943 s each on 16 vCPUs (AMD EPYC, Intel Xeon)."]}